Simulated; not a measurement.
{"step": "SiHCl3* → SiCl3* + H*", "covered_by": "PF3*, 3 in the cell, or 3.1 a nm²", "face": "CsCl-type RuSi(110)", "about": "Part of a network of reactions for the thermal atomic layer deposition of RuSi on itself. The slab was cut from the crystal at rev-vdW-DF2's lattice (a = 2.931 Å), and is 6.3 Å thick, with its lowest 50% of atoms held and Ru and Si outermost. In rev-vdW-DF2 it had the lowest surface energy of 8 endings of 5 low-index faces that aren't polar, each in its smallest cell, at chemical potentials midway between those of the film's equilibria with its two neighbouring solids. In rev-vdW-DF2's tests of this slab with Cl, CO and an adatom, a finer k-mesh than the energies' moved an energy of adsorption by up to 0.03 eV (1.5%), a wider cell (where the site was the same) by 0.02 eV (1.1%), and more held layers by 0.04 eV (2.2%), where the percentages are of those energies' mean size. The film is taken to be this form of the crystal, though it may grow in another, or be amorphous.", "method": "Plane-wave PAW DFT in our DFT code. rev-vdW-DF2 made the structures and vibrations, from starts that learned potentials proposed, and r²SCAN+rVV10, optB88-vdW and RPBE are single points on those structures. optB88-vdW is close kin to rev-vdW-DF2, so their agreement shows little. RPBE has no dispersion, so it binds large fragments too weakly, to the slab and to each other. A star marks what is adsorbed. Energies are electronic, with no zero-point energy unless they say so. PET-MAD ran with D3 dispersion. The slab is Ru32Si32, with its lowest 32 atoms held, in a cell of 0.97 nm² by 25 Å, with a dipole correction. Its k-mesh is 2×2 shifted for structures and 3×3 for energies, which are extrapolated from a Gaussian smearing of 0.2 eV. Each energy had a search for lower electronic states. rev-vdW-DF2's also tested for a magnet, and the other methods have spin only where it found one. In a bond or a structure the slab's atoms are marked (s) and the layer's (l), and z is from the slab's highest atom under the layer alone. Atoms count as bonded within 1.22 times the sum of their covalent radii plus 0.1 Å, and hollows of different stacking aren't told apart. Wavenumbers are with the slab held still, so by the reduced mass the stretch of a bond to one of its atoms is too low, by up to about half where that atom is much the lighter. The layer is held still too, so the stretch of a heavy atom's bond to one of its light atoms can be several times too low. The layer's copies are spectators, and whatever the equation names is added to them. Every structure has that same count, which stay whole on the slab but are arranged anew, and its energy is taken against the layer alone, as its own search arranged it, which needn't be the lowest way. What is added can squeeze the spectators into the rest of a small cell, which can cost more than on a wide face at this coverage. Only a metal atom that is added, bare or in a complex, may bond to spectators, and not if one of its ligands is their like. Any other bond to one counts as another species, and so as another step. Whether such a layer would form, or last at a process's temperature, isn't tested here. Each reactant and product is at its lowest found, in a cell of its own with the whole layer. But SiHCl3* was sought by landing the free molecule, so a lower form may lie behind a barrier. A path may pass through such a form, and the values still count from the given one.", "the_layer_alone_in_rev-vdW-DF2": {"copies_by_their_bonds": {"P to 1 Ru": 3}}, "search": "The learned potential PET-MAD began 18 scans and 40 guesses with the bonds half made, tried tops in 144 further arrangements of the spectators, and refined the lowest. DFT tried 2 of its lowest paths, and a lower one may exist. Moves between sites, of the spectators too, are taken to be faster than the step.", "known_errors": ["Against 15 barriers of small molecules on Ru, Rh, Ir and NiAl, derived from measurements (three are those of functionals that match molecular beams, one of them RPBE), the mean absolute error was 0.41 eV (46% of the mean size) in rev-vdW-DF2, 0.50 (55%) in r²SCAN+rVV10, 0.35 (39%) in optB88-vdW and 0.16 (18%) in RPBE. On average rev-vdW-DF2 put the 7 from the gas 0.56 eV (77%) too low, the 5 splittings on the surface 0.29 eV (31%) too low and the 3 recombinations 0.28 eV (22%) too high. In rev-vdW-DF2, 29 differences between them of over 0.2 eV (0.87 on average) were 58% off, and 86% had the right sign. So rev-vdW-DF2 missed our pass mark (0.2 eV and 25%, with differences under 50% off and 85% right in sign). RPBE met it. Trends between faces are barely tested. No measured case had a halogen, a precursor or a large ligand, or was on Mo or a silicide.", "That check is of clean faces. Among spectators only two values were checked, water's binding among O on Ru and CO's barrier to burning among O on Rh (with 0.44 of a layer, against the measured 0.5), and the mean absolute error was 0.18 eV (20% of the mean size) in rev-vdW-DF2, 0.33 (37%) in r²SCAN+rVV10, 0.18 (21%) in optB88-vdW and 0.27 (30%) in RPBE. These are too few for a pass.", "A lower arrangement may exist. A fragment that is no step's reactant has seldom had such a start.", "Of 161 random states and tops on covered faces, a search twice as long from another seed found one lower by over 0.1 eV for 29 (18%), by 1.12 eV at most, and only a higher one for 25. It found one for 1 of the 2 that had none.", "In 14 random cases with no spin in the narrower cells, VASP's r²SCAN+rVV10 gave the saddles' heights over their two ends within 0.008 eV of this program's on average (1.0% of their mean size), and 0.04 eV at worst."], "outcome": "The top is a saddle that was converged on DFT's forces, with a negative curvature along its mode. DFT relaxations from its two sides gave the structures before and after it. Those could stop at 0.05 eV/Å, so either may be a shelf and no true minimum.", "top_above_the_reactants_eV": {"covered": {"rev-vdW-DF2": 0.28, "r²SCAN+rVV10": 0.17, "optB88-vdW": 0.42, "RPBE": 1.15, "range": "0.98 eV, 194% of their mean size (0.25 eV without RPBE)"}}, "top_above_the_free_molecule_eV": {"covered": {"rev-vdW-DF2": -0.15, "r²SCAN+rVV10": -0.34, "optB88-vdW": -0.2, "RPBE": 1.46, "range": "1.80 eV, 335% of their mean size (0.19 eV without RPBE)", "signs": "differ, but only by RPBE's"}}, "rates": {"about": "By transition-state theory, at kT/h over the highest in free energy of the top and the two sides, with no tunnelling, diffusion or count of equivalent paths. Where two fragments meet, a constant is per site, and is to be multiplied by both coverages. The adsorbate's atoms vibrate harmonically on a rigid slab, with imaginary modes and those under 50 cm⁻¹ raised to that, which understates the entropy of what is loosely bound. They leave out the layer's own vibrations and the entropy of its arrangements. The products apart have no energy here, so no rise to them is counted.", "°C": [200, 300, 400], "forward": {"rev-vdW-DF2_zero_point_change_to_the_top_eV": -0.04, "rev-vdW-DF2_prefactor_over_the_top_at_300_°C_per_s": "1.8e+11", "log10_rate_constant_per_s": {"rev-vdW-DF2": [8.6, 9.1, 9.4], "r²SCAN+rVV10": [9.9, 10.1, 10.3], "optB88-vdW": [7.2, 7.9, 8.4], "RPBE": [-0.5, 1.5, 3.0], "range": [10.4, 8.6, 7.3], "range_without_RPBE": [2.7, 2.2, 1.9]}}, "from_the_gas": {"about": "Of an ideal gas that is trapped at every collision, and then either leaves or takes this step, on 15 sites a nm². It assumes a free way to where the path begins, which may be a ready hole in the layer, so the real chance may be orders of magnitude lower.", "collisions_per_site_and_s_at_10_Pa": [6900.0, 6300.0, 5800.0], "log10_chance_per_collision_if_the_way_in_is_free": {"rev-vdW-DF2": [-3.3, -3.4, -3.5], "r²SCAN+rVV10": [-1.3, -1.8, -2.1], "optB88-vdW": [-2.8, -3.0, -3.1], "RPBE": [-20.5, -17.6, -15.6], "range": [19.2, 15.8, 13.5], "range_without_RPBE": [2.0, 1.6, 1.4]}}}, "in_rev-vdW-DF2": {"apart": {"SiHCl3*": "it lies clear of the slab", "H*": "H to 1 Ru"}, "along_the_path": {"before": {"eV_against_the_top_on_the_structures_mesh": -0.25, "parting_Si2–H3_Å": 1.48, "bonded": "it lies clear of the slab"}, "top": {"eV_against_the_top_on_the_structures_mesh": 0.0, "parting_Si2–H3_Å": 1.59, "bonded": "Cl to 1 Ru; Si to 1 Ru; H to 1 Ru"}, "after": {"eV_against_the_top_on_the_structures_mesh": -0.4, "parting_Si2–H3_Å": 2.11, "bonded": "Cl to 1 Ru; Si to 1 Ru; H to 1 Ru"}}, "at_the_top": {"bonds_to_the_slab_Å": {"Cl1–Ru(s)": [2.64], "Si2–Ru(s)": [2.94], "H3–Ru(s)": [1.8]}, "own_bonds_Å": {"Cl1–Si2": 2.1, "Si2–H3": 1.59, "Si2–Cl4": 2.04, "Si2–Cl5": 2.04}, "bader_charge_e": 0.03, "bader_charges_e": {"Cl1": -0.68, "Si2": 2.63, "H3": -0.54, "Cl4": -0.71, "Cl5": -0.68}, "work_function_eV": {"the_layer_alone": 5.3, "with_it": 5.03}, "wavenumbers_cm-1": "76i 62 67 78 103 121 172 188 212 388 435 519 562 1181 1523", "to_the_nearest_spectators_Å": ["Cl5–F(l) 2.99", "Si2–F(l) 3.08", "Cl1–F(l) 3.22"], "structure_Å": "Cl1 0.00 0.00 2.44; Si2 1.49 1.45 2.73; H3 1.41 2.67 1.71; Cl4 3.24 0.49 3.16; Cl5 0.92 2.35 4.48; Ru(s) -0.01 0.00 -0.20; Ru(s) 1.66 2.39 -0.05; F(l) -0.39 4.61 3.03; F(l) 3.25 3.94 3.17; F(l) -2.13 2.33 3.05"}}, "notes": ["The clean face's top is no saddle.", "In RPBE the reactant lies above the free molecule at this structure, so barriers and rates from that state mean little there."], "run_times": ["a search for a fragment's layers with the learned potential PET-MAD (96 atoms): 1,677 s on 16 vCPUs (AMD EPYC).", "anneals by molecular dynamics, and relaxations with a learned potential, and not DFT (76 atoms): 158 s on one shared H100.", "relaxations with a learned potential, and not DFT (76 atoms): 2 s on one shared H100.", "rev-vdW-DF2 relaxation of a slab in our DFT code, 5 runs (76 atoms): 56 to 209 s each on 16 vCPUs (AMD EPYC, Intel Xeon).", "rev-vdW-DF2 single point on a slab in our DFT code, with a search for lower electronic states, 4 runs (76 to 81 atoms): 26 to 271 s each on 16 vCPUs (AMD EPYC, Intel Xeon).", "a search for a fragment's poses with the learned potential PET-MAD (69 atoms): 406 s on 16 vCPUs (AMD EPYC).", "a search for a step's saddles with the learned potential PET-MAD, 2 runs (69 to 81 atoms): 1,324 to 1,500 s each on 16 vCPUs (AMD EPYC, Intel Xeon).", "a search for a fragment's poses among spectators with the learned potential PET-MAD (81 atoms): 242 s on 16 vCPUs (AMD EPYC).", "rev-vdW-DF2 search for a saddle and its ends in our DFT code, with the learned potential PET-MAD choosing the steps (81 atoms): 465 s on 16 vCPUs (Intel Xeon).", "r²SCAN+rVV10 single point on a slab in our DFT code, with a search for lower electronic states, 2 runs (76 to 81 atoms): 175 to 335 s each on 16 vCPUs (Intel Xeon).", "optB88-vdW single point on a slab in our DFT code, with a search for lower electronic states, 2 runs (76 to 81 atoms): 41 to 74 s each on 16 vCPUs (AMD EPYC, Intel Xeon).", "RPBE single point on a slab in our DFT code, with a search for lower electronic states, 2 runs (76 to 81 atoms): 37 to 42 s each on 16 vCPUs (AMD EPYC, Intel Xeon).", "rev-vdW-DF2 force constants of an adsorbate by finite differences in our DFT code (81 atoms): 542 s on 16 vCPUs (Intel Xeon)."]}